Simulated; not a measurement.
{"formula": "Na2MgRh2O6", "space_group": "C2/m", "property": "magnetic ground state among collinear orders", "method": {"name": "r²SCAN", "program": "dft", "known_error": "On oxides and halides that come out as metals without a U in our tests, it told rightly whether a magnet has a net moment or is an antiferromagnet in 25 of 44, and gave moments to 32 of 38 that have no magnetic order. Its competing phases and elements may have used any of our builds. Put on one zero, their energies agreed within 0.13 meV per atom in nine of ten, but about one magnetic run in fifty ended in another state."}, "notes": ["The moments are spins alone, and a site's is that within a sphere whose radius is about 0.4 of its atom's shortest bond. That holds only a third to three quarters of a 4d or 5d ion's spin.", "A label such as O1 counts that element's sites, in the structure's order.", "Without a U, r²SCAN can turn an insulating oxide or halide with moments into a metal.", "r²SCAN can give a metal moments that are too large, or that the real one lacks, and can choose the wrong order."], "caution": "Some of these results are doubtful; see the notes after them.", "values": {"magnetic_order": "antiferromagnetic", "kind_of_order_is_decided_in_this_method": false, "net_moment_μB_per_formula_unit": 0.0, "site_moments_μB": {"Rh": [0.55, -0.55], "O1": [0.15, -0.15], "O2": [0.07, -0.07]}, "list_of_orders": [{"order": "the ground state's order (spins opposed in none of the Rh–Rh pairs at 2.84 Å, none at 3.07 Å and all at 5.67 Å)", "energy_meV_per_magnetic_atom": -0.6}, {"order": "parallel spins", "energy_meV_per_magnetic_atom": 0}, {"order": "spins opposed in none of the Rh–Rh pairs at 2.84 Å, half at 3.07 Å and none at 5.67 Å", "energy_meV_per_magnetic_atom": 21}, {"order": "spins opposed in none of the Rh–Rh pairs at 2.84 Å, half at 3.07 Å and all at 5.67 Å", "energy_meV_per_magnetic_atom": 21}, {"order": "spins opposed in all of the Rh–Rh pairs at 2.84 Å, all at 3.07 Å and none at 5.67 Å (0.2 μB on Rh)", "energy_meV_per_magnetic_atom": 83}]}, "structure": {"cell": {"a": 5.241, "b": 8.89, "c": 5.668, "beta": 106.89}, "sites": [["Na", "4g", 0, 0.1694, 0], ["Mg", "2c", 0, 0, 0.5], ["Rh", "4h", 0, 0.3403, 0.5], ["O", "4i", 0.2672, 0, 0.2936], ["O", "8j", 0.2276, 0.1749, 0.6903]], "relaxed_in": "r²SCAN", "starting_structure": "a calculated one from the Alexandria database"}, "ground_state": {"method": "r²SCAN", "program": "dft", "energy_above_hull_meV_per_atom": 16}, "notes_on_the_results": {"notes": ["By their coarse meshes of k-points, the list's energies can be several meV off.", "The magnetic order is undecided, since the lowest states are too close to rank with confidence. One of them has a net moment of 2.0 μB per formula unit, and the values are for another. Spins are parallel out to 5.24 Å, and opposed in all of the Rh–Rh pairs at 5.67 Å and in all at 5.74 Å. The spins form alternating (001) layers, 5.4 Å apart.", "This is the lowest state found from 14 collinear starts. The list's distances and energies, per Rh, are from rougher runs with fewer k-points, on the structure relaxed from parallel spins. With the full k-points, and relaxed only where that promised a gain, this state lies 0.6 meV per Rh below parallel spins. Relaxing this order promised next to no gain, so its structure is the one to which the parallel start relaxed. The list leaves out further states, from +22 up.", "The ground state leaves out spin–orbit coupling, which is strong on Rh, and can change or remove the moments, and with them the order and any gap."]}}